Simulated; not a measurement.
{"formula": "Na5LiFe2(CO3)2(PO4)2", "space_group": "Pm", "property": "effective masses", "method": {"name": "r²SCAN+U without spin–orbit coupling or phonons, as the bare bands' conductivity masses, averaged over each edge's carriers at 300 K", "program": "The DFT code and BoltzTraP2 26.3.1"}, "notes": ["A carrier's mass is the harmonic mean over directions.", "The distance to the next band is the least at one k-point, among the states within 0.1 eV of the edge.", "The masses are averaged over magnetic domains.", "The moments are held in their order, which a real crystal may have lost at 300 K. Another order, even of nearly the same energy, can halve or double a heavy mass.", "Values are capped at 50 mₑ. A heavier mass is only rough, and the interpolation's noise can make it far too light.", "These masses can depend strongly on the U, and with the same U two codes differed by a quarter in one of our tests. Real carriers in such a crystal may hop as small polarons, which are left out.", "The remaining notes are on the crystal's structure and ground state.", "In our tests on oxides, the gap in r²SCAN with a U missed measured ones by 0.5 eV on average, and was about as often too wide as too narrow.", "r²SCAN+U can choose the wrong magnetic order, or give one to a crystal that really has none."], "caution": "Some of these results are doubtful; see the notes after them.", "values": {"electron_mass_mₑ": 9.4, "electron_masses_by_direction_mₑ": {"along b": 7.5, "at 3° from the normal to the bc plane": 8.7, "at 3° from c": 14}, "electron_density_of_states_mass_mₑ": 3.5, "effective_density_of_conduction_states_at_300_K_per_cm3": 1.7e+20, "distance_to_the_next_conduction_band_of_its_spin_eV": 0.1, "hole_mass_mₑ": "over 50", "hole_masses_by_direction_mₑ": {"along b": "over 50", "normal to the bc plane": "over 50", "along c": "over 50"}, "hole_density_of_states_mass_mₑ": 23, "effective_density_of_valence_states_at_300_K_per_cm3": 2.8e+21, "distance_to_the_next_valence_band_of_its_spin_eV": 0.09}, "structure": {"cell": {"a": 5.025, "b": 6.747, "c": 8.83, "beta": 91.16}, "sites": [["Na", "1a", 0, 0, 0], ["Na", "2c", 0.0197, 0.2522, 0.6585], ["Na", "2c", 0.5145, 0.2499, 0.1745], ["Li", "1b", 0.5324, 0.5, 0.8064], ["Fe", "1a", 0.5381, 0, 0.5606], ["Fe", "1b", 0.9928, 0.5, 0.2776], ["C", "1a", 0.4983, 0, 0.8546], ["C", "1b", 0.0432, 0.5, 0.9649], ["P", "1a", 0.059, 0, 0.3288], ["P", "1b", 0.4758, 0.5, 0.5092], ["O", "1a", 0.2878, 0, 0.7689], ["O", "1a", 0.3678, 0, 0.3516], ["O", "1a", 0.4812, 0, -0.001], ["O", "1a", 0.7264, 0, 0.7905], ["O", "1a", 0.9355, 0, 0.4859], ["O", "1b", 0.1429, 0.5, 0.8324], ["O", "1b", 0.1692, 0.5, 0.4858], ["O", "1b", 0.2039, 0.5, 0.082], ["O", "1b", 0.6026, 0.5, 0.3518], ["O", "1b", 0.7901, 0.5, 0.9841], ["O", "2c", 0.5575, 0.319, 0.6062], ["O", "2c", 0.9778, 0.1833, 0.2342]], "relaxed_in": "r²SCAN+U (U = 2.5 eV on Fe)", "starting_structure": "a calculated one from the Materials Project"}, "ground_state": {"method": "r²SCAN+U", "program": "dft", "energy_above_hull_meV_per_atom": 11, "magnetic_order": "antiferromagnetic"}, "notes_on_the_results": {"notes": ["Holes: 720 mₑ along b, 1100 normal to the bc plane and 3200 along c, with a harmonic mean of 1100. Their density-of-states mass, with all bands and valleys, is 23.3 mₑ. At the edge's own wavevector, the next band of its spin lies 0.09 eV lower. Among the states within 0.1 eV of the edge, that vertical distance is no smaller.", "The magnetic cell is twice as large as the crystal's primitive cell. That folds the bands, so the next band can be the same one, brought from another wavevector."], "on_the_method": {"known_error": "We have no test on magnets or on bands as narrow as its electrons' and holes', whose masses depend strongly on the functional and the U, and whose real carriers often hop as small polarons."}}, "run_times": {"this_property": ["r²SCAN+U single point with band energies, 6 runs (52 atoms, 72 k-points, spin-polarised): from 87 s (bands at 66 k-points) to 19 min (bands at 320 k-points) on 16 vCPUs, summing to 43 min.", "BoltzTraP2, band interpolation and Boltzmann transport (52 atoms, 14 bands, 76 irreducible k-points): 5 s on 4 vCPUs (AMD EPYC).", "Together these used 11 vCPU-hours."]}}